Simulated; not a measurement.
{"formula": "Ga2Te2ICl", "space_group": "Cm", "property": "spin–orbit splittings at the band edges", "method": {"name": "r²SCAN with spin–orbit coupling", "program": "dft", "known_error": "In our tests on 11 semiconductors with no atom heavier than tellurium, r²SCAN's split-off energies were typically 5% under the measured ones (in Carrier and Wei, arXiv:cond-mat/0403409), while its gaps are usually too narrow, and its spin splittings have had only one test against measurement (Sakano et al., arXiv:1205.3005)."}, "notes": ["The bands, and so the gap, were made self-consistent with spin–orbit coupling, with no atom moved.", "Coordinates of k are in the reciprocal axes of the conventional cell.", "The remaining notes are on the crystal's structure and ground state.", "With spin–orbit coupling a gap in r²SCAN+rVV10 is usually too narrow, so it needn't be nearer the real one than the gap without."], "caution": "The crystal's structure or ground state is in some doubt; see the notes after the results.", "structure": {"cell": {"a": 15.643, "b": 4.085, "c": 6.411, "beta": 92.84}, "sites": [["Ga", "2a", 0, 0, 0], ["Ga", "2a", 0.3338, 0, 0.0756], ["Te", "2a", 0.4912, 0, 0.2632], ["Te", "2a", 0.8415, 0, 0.8139], ["I", "2a", 0.1162, 0, 0.7454], ["Cl", "2a", 0.234, 0, 0.2972]], "relaxed_in": "r²SCAN+rVV10", "starting_structure": "a calculated one from the Open Quantum Materials Database"}, "values": {"r²SCAN_gap_without_the_coupling_eV": 1.1, "r²SCAN_gap_with_the_coupling_eV": 0.86, "valence_top_at": "near k = (0.02, 0.01, 0)", "conduction_bottom_at": "zone-boundary point k = (0, 0, 0.5)", "valence_spin_splitting_meV": 8, "valence_spin_splitting_coefficient_α_eV_Å": 0.38, "conduction_spin_splitting_meV": 0, "conduction_spin_splitting_coefficient_α_eV_Å": "under 0.05"}, "ground_state": {"method": "r²SCAN+rVV10", "program": "dft", "energy_above_hull_meV_per_atom": 52, "magnetic_order": "none"}, "notes_on_the_results": {"notes": ["Without the coupling, neither edge is a threefold level that lies clear of the other bands, so no split-off energy is given.", "Spins at the valence edge: the band's two branches lie 8.2 meV apart. The edge lies 0.013 Å⁻¹ from Γ, where time reversal makes them meet, and 2.1 meV higher than the band there. Near Γ they part by 2αk, with a linear coefficient α of 0.38 eV Å along [0 1 0], 0.06 along [2 0 −1], and next to nothing at right angles to both. The spins keep mostly to one axis, roughly along [1 0 −2]. Their component along it makes up 100% of their squared length, with each direction of k weighted by its splitting squared. Rashba's pattern makes up 53% of the spins' squared length, with the same weights.", "Spins at the conduction edge: the band's two branches lie within 1 meV of each other. Near the zone-boundary point k = (0, 0, 0.5) they have no splitting that is linear in k, or one with a coefficient under 0.05 eV Å. The fit gives about 0.045, which is too small to be resolved here.", "The remaining notes are on the crystal's structure and ground state.", "The crystal's relaxation moved far from the starting structure.", "At its size, the gap in r²SCAN+rVV10 is typically 20 to 40% too narrow, by our tests, and can be under half the real one."]}, "run_times": {"this_property": ["r²SCAN single point, 2 runs (6 atoms): 16 s (48 k-points) and 33 s (200 k-points) on 4 vCPUs (Intel Xeon).", "r²SCAN single point with band energies, 3 runs (6 atoms, 48 k-points): from 17 s (bands at 22 k-points) to 32 s (bands at 94 k-points) on 4 vCPUs (Intel Xeon), summing to 66 s.", "r²SCAN+SOC single point with band energies (6 atoms, 48 k-points, with a search for the band edges over many further k-points): 27 s on 16 vCPUs (Intel Xeon).", "Together these used 15 vCPU-minutes."]}}